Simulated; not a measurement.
{"formula": "MgAg12Zn6", "space_group": "R-3", "property": "relaxed structure and formation energy", "method": {"name": "r²SCAN", "program": "dft", "known_error": "On alloys and other crystals with few anions or none in our tests, it missed measured formation enthalpies by 0.05 eV per atom and volumes by 1.5% on average. Its competing phases and elements may have used any of our builds. Put on one zero, their energies agreed within 0.13 meV per atom in nine of ten, but about one magnetic run in fifty ended in another state."}, "notes": ["A learned potential took the relaxation's first steps, and DFT finished it. No distortion of lower symmetry was looked for, except any that an order of spins or orbitals brings, so the crystal may be unstable against one.", "The hull is built from a list of measured and predicted phases of these elements, in the same method. Most of those were relaxed by a learned potential and then loosely by DFT, which in a few left the potential's cell as it was.", "In our tests the cohesive energies of 22 transition metals missed by 0.4 eV per atom on average, and a compound carries its elements' errors in proportion.", "The states at the Fermi level are averaged over about 0.1 eV.", "A label such as Ag1 counts that element's sites, in the structure's order.", "The formation energy is relative to hcp Mg, fcc Ag and hcp Zn.", "Our list of phases has no other structure of this formula, so none was compared."], "values": {"formation_energy_eV_per_atom": -0.04, "energy_above_hull_meV_per_atom": 20, "cohesive_energy_eV_per_atom": 2.41, "band_gap_eV": 0.0, "states_at_fermi_level_per_eV_per_atom": 0.26, "unenhanced_sommerfeld_coefficient_mJ_per_K2_per_mol_of_atoms": 0.62, "density_g_per_cm3": 9.19, "volume_Å3_per_atom": 16.27, "magnetic_order": "none", "dimensions_of_bonding": 3, "is_polar": false, "nearest_neighbours_Å": {"Ag–Zn": 2.77, "Mg–Ag": 2.88}, "neighbours": {"Mg": "12 Ag (6 at 2.88 and 6 at 2.90 Å) [cuboctahedron]", "Ag1": "4 Zn at 2.77 to 2.91 Å, 7 Ag at 2.81 to 2.96 Å and 1 Mg at 2.88 Å [cuboctahedron]", "Ag2": "5 Zn at 2.78 to 2.84 Å, 6 Ag at 2.81 to 2.96 Å and 1 Mg at 2.90 Å [cuboctahedron]", "Zn": "9 Ag at 2.77 to 2.91 Å and 3 Zn (2 at 2.83 and 1 at 2.90 Å) [cuboctahedron]"}, "shortest_distances_of_other_pairs_Å": {"Mg–Zn": 3.99}, "lowest_mixture_of_other_formulas": [{"formula": "Ag6Zn7", "space_group": "R-3m", "share_of_atoms": 0.371, "formation_energy_eV_per_atom": -0.052, "structure_is_from": "Alexandria"}, {"formula": "Ag2Zn", "space_group": "P-62m", "share_of_atoms": 0.349, "formation_energy_eV_per_atom": -0.038, "structure_is_from": "Alexandria"}, {"formula": "Mg3Ag13", "space_group": "P4mm", "share_of_atoms": 0.281, "formation_energy_eV_per_atom": -0.098, "structure_is_by_analogy": true}], "energy_above_that_mixture_meV_per_atom": 20}, "structure": {"cell": {"a": 12.4, "c": 6.965}, "sites": [["Mg", "3a", 0, 0, 0], ["Ag", "18f", 0.0103, 0.1394, 0.6638], ["Ag", "18f", 0.0654, 0.5625, 0.6711], ["Zn", "18f", 0.0325, 0.2793, 0.3251]], "relaxed_in": "r²SCAN", "before_relaxation": {"source": "a calculated one from the Alexandria database", "space_group": "R-3", "cell": {"a": 12.613, "c": 7.001}, "sites": [["Mg", "3a", 0, 0, 0], ["Ag", "18f", 0.0106, 0.1396, 0.6642], ["Ag", "18f", 0.0662, 0.5642, 0.67], ["Zn", "18f", 0.0322, 0.2782, 0.3263]]}}, "notes_on_the_results": {"notes": ["The relaxed crystal is itself among the listed phases, one from Alexandria.", "No lower state came from starting with parallel spins."]}, "run_times": {"relaxation_and_ground_state": ["The learned potential PET-MAD, first guess at the structure, which DFT may not use (19 atoms): 17 s on 4 vCPUs (AMD EPYC).", "r²SCAN single point, 2 runs (19 atoms): 24 s (5×5×5 k-mesh, light settings) and 37 s (32 k-points, spin-polarised) on 4 vCPUs (Intel Xeon).", "r²SCAN single point, 3 runs (19 atoms): from 8 s to 19 s (both of those: 5×5×5 k-mesh, spin-polarised, light settings) on 16 vCPUs, summing to 40 s.", "r²SCAN relaxation (19 atoms, 135 k-points, 4 steps): 21 s on 16 vCPUs (Intel Xeon).", "r²SCAN single point with band energies (19 atoms, 175 k-points, bands at 146 k-points): 31 s on 16 vCPUs (Intel Xeon).", "Together these used 30 vCPU-minutes."]}}